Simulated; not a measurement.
{"material": "amorphous Zn₄₁Ga₃₂In₂₇ oxide", "nominal_atomic_percent": {"Ga": 13.94, "In": 11.76, "O": 56.43, "Zn": 17.86}, "how_its_cells_were_made": "The learned potential PET-MAD-S 1.6 cooled 6 melts of about 101 atoms (starting temperature 3000 to 3600 K) at 65 to 79 K/ps, with its pressure corrected to DFT's, to 45% of their starting temperature, and then to 300 K in a few ps. VASP, in r²SCAN+rVV10 without spin, then relaxed each glass's atoms and volume at 0 K. Springs kept the hot anions from pairing. So fast a quench leaves more disorder than a real glass has, and the composition may really crystallise or unmix.", "cell": "Number 2 of 6. One cell's values scatter about the glass's.", "atoms_in_the_cell": {"Ga": 14, "In": 12, "O": 57, "Zn": 18}, "structure": {"method": "A learned potential's quench, last relaxed in r²SCAN+rVV10 by our DFT code.", "cubic_cell_side_angstrom": 10.756, "positions_angstrom": {"Ga": [[2.03, 7.98, 6.65], [7.81, 4.06, 8.34], [10.38, 3.03, 6.31], [5.29, 4.69, 6.65], [3.4, 9.28, 9.11], [4.24, 5.75, 1.91], [7.34, 2.06, 2.97], [1.13, 6.44, 9.05], [9.85, 0.81, 4.34], [6.66, 9.95, 8.28], [4.34, 10.34, 6.12], [4.81, 7.67, 4.59], [0.49, 9.7, 9.77], [6.03, 8.31, 0.11]], "In": [[7.19, 1.88, 6.23], [7.05, 4.99, 0.86], [5.18, 1.61, 8.74], [4.46, 2.96, 4.1], [6.89, 7.13, 7.4], [9.16, 1.0, 8.82], [10.68, 8.86, 3.59], [10.35, 1.41, 1.19], [2.04, 6.63, 3.6], [3.56, 3.67, 10.28], [9.65, 6.19, 5.8], [10.5, 7.05, 0.93]], "O": [[3.46, 10.48, 2.11], [8.1, 10.73, 7.17], [2.03, 2.49, 0.37], [10.47, 3.29, 2.02], [0.34, 0.33, 3.0], [8.29, 6.05, 4.08], [3.62, 4.06, 6.05], [8.63, 7.95, 6.45], [4.95, 10.27, 9.12], [2.93, 0.91, 5.49], [2.56, 7.67, 8.52], [9.1, 5.61, 1.4], [0.79, 6.41, 7.15], [2.68, 5.11, 8.97], [2.98, 9.7, 7.25], [6.17, 3.53, 5.3], [9.14, 9.9, 4.61], [3.04, 7.01, 5.43], [1.1, 3.32, 7.37], [0.07, 10.52, 8.13], [4.83, 5.13, 0.26], [0.46, 5.44, 10.43], [2.72, 2.47, 3.22], [3.2, 2.26, 8.62], [10.28, 2.34, 9.99], [0.06, 1.33, 5.78], [5.44, 5.83, 8.15], [8.4, 1.9, 4.48], [6.51, 6.95, 1.27], [5.06, 4.72, 3.13], [2.21, 10.15, 10.27], [2.42, 5.29, 2.05], [4.18, 8.07, 10.58], [7.16, 0.79, 9.42], [0.13, 7.93, 9.8], [9.86, 10.49, 10.73], [4.87, 1.98, 0.1], [8.25, 5.49, 7.35], [5.97, 9.05, 6.72], [5.72, 1.31, 3.38], [8.2, 1.09, 1.64], [4.16, 9.44, 4.57], [6.42, 8.52, 3.79], [1.3, 8.08, 2.06], [8.86, 2.71, 7.43], [7.01, 8.36, 9.27], [6.18, 3.29, 7.87], [7.51, 3.79, 2.52], [6.39, 9.82, 1.14], [0.1, 6.86, 4.16], [0.79, 9.09, 5.74], [8.0, 3.98, 10.12], [5.39, 0.97, 6.71], [10.2, 4.29, 5.05], [5.75, 6.32, 5.56], [9.24, 8.42, 2.05], [3.98, 7.36, 2.81]], "Zn": [[4.11, 6.44, 9.35], [9.86, 4.16, 0.15], [3.04, 8.71, 1.43], [5.3, 10.12, 3.0], [9.75, 9.51, 6.7], [6.68, 5.08, 4.16], [2.82, 2.38, 6.7], [7.72, 7.4, 2.81], [9.37, 4.57, 3.17], [1.63, 3.54, 2.1], [7.44, 9.13, 5.29], [2.18, 5.0, 6.97], [2.42, 0.6, 3.57], [1.4, 0.07, 6.53], [8.38, 9.88, 1.23], [1.25, 2.61, 9.2], [3.2, 0.91, 0.63], [6.46, 0.93, 0.5]]}}, "density": {"method": "The volume that VASP's r²SCAN+rVV10 gave after the learned potential's quench.", "known_error": "It was 4% from the measured density (root mean square) in 45 oxide glasses and dense films.", "g_per_cm3": 5.93}, "thermal_conductivity": {"method": "Calculated by the harmonic theory of Allen and Feldman, in r²SCAN+rVV10 without spin, by our plane-wave PAW DFT code. That relaxed the cell's atoms again at its volume, to 0.003 eV/Å, and found its force constants by perturbation theory, at 500 eV and Γ. They were interpolated to 4×4×4 wavevectors, with the long-ranged forces of the Born charges. A mode's diffusivity sums its couplings to the others by the heat flux, and we gave that sum's delta function a Gaussian's standard deviation of 0.97 meV, which is four spacings of the lower half of the modes. The modes have Bose–Einstein statistics, and the structure is frozen at every temperature. Anharmonicity, the long free paths of sound waves, any electrons' heat and a film's interfaces are left out.", "known_error": "It usually reads low, and it failed its check on films. For about 55 bulk oxide glasses at room temperature, it gave a median 0.8 of the measured value, and 0.65 to 1.1 for eight in ten. About a quarter of those were measured as diffusivities, which we multiplied by our own heat capacities. For 19 oxide and nitride films the median was 0.8 too, but that range was 0.5 to 1.6, and it predicted the changes between one laboratory's films no better than assuming none. In–Zn and In–Ga–Zn oxides read 0.45 to 0.75, and no oxide of Hf or Zr could be checked. Other temperatures are nearly unchecked, and the cold values can be much lower still, as Si₃N₄'s was at 100 K.", "at_300_k_w_per_m_k": 0.804, "along_x_y_and_z_at_300_k_w_per_m_k": [0.812, 0.827, 0.774], "by_temperature_w_per_m_k": {"100 K": 0.459, "150 K": 0.603, "200 K": 0.698, "250 K": 0.761, "300 K": 0.804, "400 K": 0.856, "500 K": 0.883, "600 K": 0.899}}, "dielectric_response": {"method": "Perturbation theory in r²SCAN+rVV10 by our DFT code, on a shifted 2×2×2 mesh, with the ions' part from the harmonic modes at Γ. One soft mode can dominate that part in a cell.", "known_error": "These weren't themselves checked against measurements. In 356 oxide cells both constants were a median 2% above those of a method in VASP, whose static constant erred by about 25% against measured oxides. That one was 1.6 to 1.8 times too high for five of nine films with much La or Zr, and only 0.4 to 0.6 of the four highest measured constants, those of Nb₂O₅, SrTa₂O₆, LaLuO₃ and a bismuth borate.", "electronic_dielectric_constant": 4.13, "static_dielectric_constant": 13.4, "mean_born_charges_e": {"Ga": 2.91, "In": 3.19, "O": -2.07, "Zn": 2.16}}, "run_times": ["r²SCAN+rVV10 relaxation, perturbation theory with a field and Allen–Feldman sums in our DFT code (101 atoms): 603 s on 16 vCPUs (AMD EPYC)."]}